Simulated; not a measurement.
{"formula": "Zn2FeWO6", "space_group": "P1", "property": "magnetic ordering temperature, exchange couplings and magnons", "method": {"name": "r²SCAN+U (U = 2.5 eV on Fe and 3 eV on W) fit to collinear orders' energies, with a classical Monte Carlo", "program": "The DFT code and UppASD 6.0.2", "known_error": "On oxides and fluorides with a U it was mostly too low, and came within a quarter of the measured ordering temperature for 7 of 9 in our first test but only 1 of 11 in a second, where it gave 0.1 to 2 times the measured one, and it was far too high for a ferromagnetic iodide."}, "notes": ["The couplings are from the energies of collinear orders, with the relaxed crystal held. 38 runs were made, in cells of up to 40 atoms. The k-meshes have 24 to 60 points.", "The magnons are from linear spin-wave theory without anisotropy.", "The Curie–Weiss temperature is much rougher than an ordering temperature, and can have the wrong sign where couplings compete.", "A coupling's neighbours are the number of such pairs that an atom of its first site has, on average.", "With the same couplings, quantum spins S would have mean-field and Curie–Weiss temperatures (S + 1)/S times as large as these classical ones.", "With a U the couplings and magnons may still be too strong. Classical spins order too low, which can hide that in the temperature.", "The values leave out spin–orbit coupling.", "The remaining notes are on the crystal's structure and ground state.", "In our tests on oxides, the gap in r²SCAN with a U missed measured ones by 0.5 eV on average, and was about as often too wide as too narrow.", "r²SCAN+U can choose the wrong magnetic order, or give one to a crystal that really has none."], "caution": "Some of these results are doubtful; see the notes after them.", "values": {"neel_temperature_K": 9.3, "mean_field_temperature_K": 12, "curie_weiss_temperature_K": -18, "model_keeps_the_order": true, "magnon_bandwidth_meV": 1.9, "fastest_magnon_speed_km_per_s": 1.4, "slowest_magnon_speed_km_per_s": 0.64, "mean_spins_with_what_they_induce_μB": {"Fe": 4.0}, "chief_couplings": [{"pair": "Fe–Fe", "distance_Å": 5.17, "neighbours": 2, "spins": "parallel", "J_meV": -0.25}, {"pair": "Fe–Fe", "distance_Å": 5.2, "neighbours": 2, "spins": "parallel", "J_meV": -0.2}, {"pair": "Fe–Fe", "distance_Å": 5.24, "neighbours": 2, "spins": "parallel", "J_meV": 0.1}, {"pair": "Fe–Fe", "distance_Å": 5.51, "neighbours": 2, "spins": "opposed", "J_meV": -0.31}, {"pair": "Fe–Fe", "distance_Å": 5.52, "neighbours": 2, "spins": "opposed", "J_meV": -0.45}, {"pair": "Fe–Fe", "distance_Å": 5.58, "neighbours": 2, "spins": "opposed", "J_meV": -0.24}, {"pair": "Fe–Fe", "distance_Å": 7.48, "neighbours": 2, "spins": "opposed", "J_meV": -0.36}, {"pair": "Fe–Fe", "distance_Å": 7.65, "neighbours": 2, "spins": "opposed", "J_meV": -0.39}, {"pair": "Fe–Fe", "distance_Å": 7.65, "neighbours": 2, "spins": "opposed", "J_meV": -0.15}, {"pair": "Fe–Fe", "distance_Å": 8.95, "neighbours": 2, "spins": "parallel", "J_meV": -0.02}, {"pair": "Fe–Fe", "distance_Å": 9.03, "neighbours": 2, "spins": "parallel", "J_meV": -0.02}]}, "structure": {"cell": {"a": 5.173, "b": 5.198, "c": 5.505, "alpha": 91.32, "beta": 117.14, "gamma": 119.27}, "sites": [["Zn", "1a", 0, 0, 0], ["Zn", "1a", 0.0673, 0.534, 0.6097], ["Fe", "1a", 0.485, 0.2409, 0.736], ["W", "1a", 0.4946, 0.748, 0.2449], ["O", "1a", 0.0117, 0.6405, 0.9567], ["O", "1a", 0.3155, 0.3617, 0.9542], ["O", "1a", 0.3262, 0.4987, 0.4425], ["O", "1a", 0.5921, 0.9462, 0.965], ["O", "1a", 0.6052, 0.113, 0.4529], ["O", "1a", 0.9393, 0.8259, 0.4436]], "relaxed_in": "r²SCAN+U (U = 2.5 eV on Fe and 3 eV on W)", "starting_structure": "a calculated one from the Alexandria database"}, "ground_state": {"method": "r²SCAN+U", "program": "dft", "energy_above_hull_meV_per_atom": 64, "magnetic_order": "antiferromagnetic"}, "notes_on_the_results": {"notes": ["They are fitted to E = −Σ J e·e over pairs of unit vectors, so a positive J favours parallel spins. There are 16 couplings, out to 9.2 Å, which take in those of longer bonds. Of the couplings, 5 are too small to tell from none, and taken as none. The fit has no separate term for one bond within that reach, at 9.26 Å, so its coupling is either missing or taken in by others. The fit misses the energies by 0.01 meV per spin, where those energies span 3.8 meV per spin.", "All of one atom's couplings add up to: Fe +3.05 meV. In such a sum each counts as positive where it favours this order. In the model, parallel spins lie 3.8 meV per spin above this order, with the structure held.", "In the model this order is stable against every small turn, so no spiral, canting or other order lies lower."]}, "run_times": {"this_property": ["r²SCAN+U single point, 38 runs (spin-polarised): from 17 s (20 atoms, 48 k-points) to 51 s (40 atoms, 24 k-points) on 16 vCPUs (AMD EPYC), summing to 22 min.", "UppASD, classical Heisenberg Monte Carlo temperature scan with the model's ground state and spin waves (2 spins and 22 couplings per cell, supercells of some thousands of spins): 19 s on 16 vCPUs (AMD EPYC).", "Together these used 6.0 vCPU-hours."]}}